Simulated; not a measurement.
{"formula": "RuRhIn2", "space_group": "P4/mmm", "property": "Mössbauer parameters", "of": {"nucleus": "99Ru"}, "method": {"name": "r²SCAN", "program": "dft", "known_error": "In our tests its isomer shifts missed 11 measured ones by 0.06 mm/s on average, of a range of 1.9."}, "notes": ["The parameters are for atoms at rest. Velocities are for the γ ray of 89.4 keV. The coupling is eQVzz, for the excited level's tabulated quadrupole moment Q of +231 mb (Stone, IAEA, INDC(NDS)-0833, 2021).", "The isomer shift is against Ru metal, from the density at the nucleus by a straight line that is fitted to the measured shifts of 11 sites. Four of those are complex ions, which we calculated in salts of our own choice. We haven't compared this nucleus's calculated couplings with measured ones.", "Spin–orbit coupling is left out, which can move the gradients at and beside In. In our tests it moved some heavy elements' by next to nothing, and Bi's in Bi₂Se₃ by over half."], "structure": {"cell": {"a": 4.508, "c": 3.227}, "sites": [["Ru", "1a", 0, 0, 0], ["Rh", "1c", 0.5, 0.5, 0], ["In", "2e", 0, 0.5, 0.5]], "relaxed_in": "r²SCAN", "starting_structure": "a calculated one from the Alexandria database"}, "values": {"sites": {"Ru": {"isomer_shift_mm_per_s": -0.81, "quadrupole_coupling_mm_per_s": -0.26, "Vzz_1e21_V_per_m2": -3.3, "asymmetry": 0, "Vzz_axis": "along c"}}}, "ground_state": {"method": "r²SCAN", "program": "dft", "energy_above_hull_meV_per_atom": 56, "magnetic_order": "none"}, "notes_on_the_results": {"notes": ["By Löwdin's projections, Ru's d orbitals hold 7.64 electrons, and dxy + dx²−y² − (dxz + dyz)/2 − dz² is −0.02, with z along the axis of Vzz. These counts move charge from anions to cations, so they compare only between sites with like neighbours, and to about 0.03 electron. A positive imbalance makes Vzz more positive, but uneven p orbitals, which aren't counted, often outweigh it."]}, "run_times": {"this_property": ["r²SCAN single point with electric field gradients (4 atoms, 15,876 k-points): 31 s on 16 vCPUs (Intel Xeon).", "r²SCAN single point with electric field gradients (4 atoms, 5,746 k-points): 39 s on 4 vCPUs (Intel Xeon).", "r²SCAN single point (4 atoms, 3,146 k-points): 34 s on 4 vCPUs (Intel Xeon).", "Together these used 13 vCPU-minutes."]}}